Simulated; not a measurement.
{"material": "amorphous Lu₀.₇Hf₀.₃O₁.₆₅ on 4H-SiC", "family": "amorphous insulators on GaN and silicon carbide", "design": {"channel": "4H-SiC", "host": "Lu", "guest": "Hf", "share": 0.3, "nitrogen": 0}, "what": "one cell of amorphous Lu₀.₇Hf₀.₃O₁.₆₅", "formula": "Hf11Lu26O61", "method": "Quenched from the melt with the learned potential PET-MAD, which also gave the vibrations, and relaxed with its cell in r²SCAN (our DFT code). The gap with vibrations is from one snapshot, so its difference from the gap at rest is noisy. A gap is at Γ. It passes over one filled level for every 20 anions, and up to as many empty ones that are spread over fewer than ten atoms. The optical permittivity is from r²SCAN in VASP.", "check_against_measurements": {"summary": "Barriers for holes were compared with 18 photoemission values from three groups, mostly of simple oxides on GaN. A change of insulator within one group's values was 0.63 eV off, against 1.03 eV for predicting no change, but among the metal oxides alone it was hardly better than predicting no change. Barriers for electrons failed the same check (1.6 eV off, no better than no change), and oxynitrides, the interface's own dipole and the other properties are unchecked.", "properties": {"barrier for holes": {"bar": "missed, with an error in a change of 0.63 eV, where 0.5 was allowed and predicting no change gives 1.03", "least_change_taken_as_resolved": "0.65 eV"}}, "failed": {"barrier for electrons": "an error in a change of 1.63 eV, against a bar of 0.50 and 1.60 for predicting no change"}}, "known_limit": "Against 12 measured cases on GaN and SiC, ten of this method's conduction edges were within about 0.8 eV, as often high as low. MgO's was about 3 eV too low, and that of an oxide of Al and Ti 1.5 eV too high. So a change in the barrier for electrons between insulators was no better than predicting none.", "caveats": ["By our own rule, a cell is partly crystallised if its cations' strongest Bragg peak is over half a perfect crystal's. Glassy ones have 0.15 to 0.4 of it, and some lie between.", "The hybrid's gaps of these glasses can miss those of real films by about 2 eV either way. Silica's is 9.9 eV against a measured 8.9 (Afanas'ev and Stesmans, 2000), and MgO's barriers on GaN are 2.3 eV for holes and 0.1 for electrons, against a measured 1.2 and 2.8 (Supardan and colleagues, 2019)."], "quench_ps": 14.4, "partly_crystallised": false, "density_g_cm3": 9.076, "optical_permittivity_zz": 3.725, "gap_ev": {"r2scan": 4.152, "hse06": 5.349, "dielectric_dependent_pbe0": 6.264, "dielectric_dependent_pbe0_with_vibrations": 5.856}, "cations": {"Hf": {"anions_around": 6.0, "median_bond_angstrom": 2.098}, "Lu": {"anions_around": 6.231, "median_bond_angstrom": 2.236}}, "largest_force_left_ev_angstrom": 0.029, "structure_from_learned_potential": {"lattice_angstrom": [[11.108, 0.0, 0.0], [0.0, 11.108, 0.0], [0.0, 0.0, 11.108]], "sites_fractional": [["O", 0.9552, 0.243, 0.4126], ["Hf", 0.3033, 0.0862, 0.4087], ["Lu", 0.2968, 0.5968, 0.2052], ["Lu", 0.6046, 0.9508, 0.8603], ["O", 0.8024, 0.687, 0.6094], ["O", 0.3252, 0.8866, 0.7814], ["Lu", 0.8422, 0.4548, 0.8562], ["Hf", 0.73, 0.2338, 0.0311], ["Hf", 0.2917, 0.3417, 0.0362], ["Lu", 0.6908, 0.0728, 0.3263], ["O", 0.4147, 0.4533, 0.1264], ["O", 0.4958, 0.3016, 0.6275], ["Lu", 0.1077, 0.5545, 0.6952], ["Lu", 0.134, 0.862, 0.2114], ["O", 0.8538, 0.9449, 0.6105], ["O", 0.5057, 0.5617, 0.6548], ["O", 0.7, 0.6713, 0.1426], ["O", 0.2228, 0.621, 0.8475], ["Lu", 0.1259, 0.3723, 0.3995], ["O", 0.7642, 0.3943, 0.6944], ["Lu", 0.1563, 0.9729, 0.7723], ["Hf", 0.4424, 0.8363, 0.3132], ["O", 0.9694, 0.466, 0.285], ["O", 0.3337, 0.9133, 0.4588], ["O", 0.9555, 0.1737, 0.6561], ["Lu", 0.9056, 0.3436, 0.5854], ["O", 0.7671, 0.7484, 0.3733], ["O", 0.382, 0.2183, 0.1238], ["O", 0.3495, 0.3528, 0.8707], ["Lu", 0.9154, 0.6359, 0.4564], ["O", 0.1237, 0.9513, 0.5878], ["O", 0.7719, 0.4928, 0.4463], ["Lu", 0.7848, 0.8253, 0.1981], ["O", 0.3466, 0.9812, 0.2409], ["O", 0.4731, 0.6803, 0.2244], ["O", 0.2954, 0.7259, 0.5924], ["Lu", 0.6233, 0.4396, 0.5778], ["O", 0.4733, 0.6322, 0.9314], ["O", 0.2723, 0.459, 0.6389], ["O", 0.0124, 0.3889, 0.7561], ["Lu", 0.801, 0.3544, 0.3186], ["Lu", 0.3116, 0.2657, 0.665], ["O", 0.6844, 0.3989, 0.9722], ["O", 0.5167, 0.7494, 0.4607], ["O", 0.4695, 0.9131, 0.9898], ["Hf", 0.0212, 0.3987, 0.1271], ["O", 0.9965, 0.0556, 0.859], ["O", 0.1235, 0.0329, 0.35], ["Hf", 0.4091, 0.8726, 0.6237], ["O", 0.9533, 0.6161, 0.8129], ["O", 0.884, 0.2596, 0.1551], ["Lu", 0.8233, 0.078, 0.7532], ["O", 0.516, 0.4721, 0.4118], ["O", 0.114, 0.2873, 0.9936], ["O", 0.6334, 0.2001, 0.1927], ["O", 0.2658, 0.7525, 0.3256], ["O", 0.6392, 0.0884, 0.7161], ["O", 0.1958, 0.1605, 0.7764], ["Lu", 0.3787, 0.57, 0.5064], ["O", 0.3923, 0.0722, 0.6017], ["O", 0.9625, 0.7926, 0.1006], ["O", 0.6546, 0.4394, 0.2222], ["O", 0.4582, 0.1733, 0.3821], ["O", 0.2202, 0.7449, 0.0815], ["Lu", 0.0661, 0.6565, 0.9733], ["Lu", 0.6905, 0.8257, 0.5423], ["Lu", 0.4942, 0.3321, 0.2664], ["Lu", 0.4877, 0.0571, 0.1149], ["O", 0.0336, 0.7795, 0.3632], ["Hf", 0.165, 0.8048, 0.4857], ["Lu", 0.5867, 0.5442, 0.0604], ["O", 0.124, 0.2683, 0.2319], ["Hf", 0.562, 0.1461, 0.5646], ["O", 0.2659, 0.4946, 0.3624], ["Hf", 0.0038, 0.1294, 0.2366], ["O", 0.5666, 0.8473, 0.6984], ["Hf", 0.9394, 0.9404, 0.9918], ["O", 0.8582, 0.2425, 0.8954], ["O", 0.0249, 0.4806, 0.5288], ["Lu", 0.6363, 0.6069, 0.326], ["O", 0.9366, 0.5068, 0.0192], ["O", 0.7994, 0.9064, 0.8594], ["O", 0.8759, 0.0276, 0.3333], ["O", 0.6949, 0.2368, 0.4578], ["O", 0.0494, 0.7132, 0.5958], ["O", 0.0555, 0.8336, 0.8716], ["Lu", 0.3874, 0.5248, 0.7968], ["O", 0.5937, 0.9269, 0.2359], ["O", 0.6169, 0.1156, 0.9649], ["O", 0.2225, 0.2273, 0.4934], ["Lu", 0.9136, 0.7829, 0.7265], ["Lu", 0.9789, 0.0543, 0.5025], ["Hf", 0.0438, 0.2326, 0.8399], ["O", 0.6094, 0.9906, 0.4767], ["O", 0.8107, 0.0036, 0.0975], ["O", 0.1765, 0.4908, 0.0924], ["O", 0.0648, 0.0183, 0.1084], ["Lu", 0.3489, 0.7733, 0.9406]]}, "structure_after_r2scan": {"lattice_angstrom": [[11.003, -0.061, 0.053], [-0.061, 10.98, -0.136], [0.053, -0.136, 11.342]], "sites_fractional": [["O", 0.9428, 0.2375, 0.4088], ["Hf", 0.2883, 0.0891, 0.369], ["Lu", 0.2969, 0.5938, 0.2051], ["Lu", 0.6057, 0.9432, 0.8676], ["O", 0.7999, 0.6848, 0.6086], ["O", 0.3312, 0.8837, 0.7754], ["Lu", 0.8402, 0.4488, 0.8576], ["Hf", 0.7337, 0.2351, 0.0362], ["Hf", 0.2998, 0.3413, 0.0261], ["Lu", 0.6628, 0.0866, 0.3494], ["O", 0.4198, 0.4559, 0.121], ["O", 0.4937, 0.3111, 0.6326], ["Lu", 0.1052, 0.5505, 0.6927], ["Lu", 0.1366, 0.856, 0.2099], ["O", 0.8486, 0.9414, 0.6135], ["O", 0.5018, 0.5721, 0.6444], ["O", 0.7021, 0.6868, 0.147], ["O", 0.2238, 0.6142, 0.8431], ["Lu", 0.1191, 0.365, 0.3954], ["O", 0.7574, 0.4015, 0.6955], ["Lu", 0.1636, 0.9734, 0.7657], ["Hf", 0.4384, 0.8364, 0.3152], ["O", 0.9722, 0.4648, 0.2839], ["O", 0.3319, 0.9397, 0.4556], ["O", 0.9528, 0.1714, 0.6532], ["Lu", 0.8938, 0.3369, 0.5831], ["O", 0.7711, 0.7517, 0.377], ["O", 0.3838, 0.2174, 0.1149], ["O", 0.3544, 0.3511, 0.8642], ["Lu", 0.9178, 0.6324, 0.4554], ["O", 0.1143, 0.9557, 0.588], ["O", 0.7696, 0.4939, 0.4411], ["Lu", 0.7936, 0.8395, 0.2111], ["O", 0.3304, 0.9662, 0.2254], ["O", 0.4741, 0.6807, 0.2262], ["O", 0.2973, 0.7392, 0.5799], ["Lu", 0.6231, 0.4468, 0.5723], ["O", 0.475, 0.6328, 0.9267], ["O", 0.2709, 0.4596, 0.6333], ["O", 0.0106, 0.3877, 0.7558], ["Lu", 0.7988, 0.3553, 0.3123], ["Lu", 0.3081, 0.2609, 0.6519], ["O", 0.685, 0.3994, 0.9775], ["O", 0.5151, 0.7589, 0.4579], ["O", 0.4649, 0.9096, 0.9912], ["Hf", 0.0278, 0.3923, 0.1286], ["O", 0.0048, 0.0552, 0.8609], ["O", 0.1054, 0.0226, 0.3434], ["Hf", 0.4193, 0.8863, 0.6175], ["O", 0.9491, 0.6151, 0.8159], ["O", 0.8856, 0.2625, 0.1498], ["Lu", 0.8344, 0.0712, 0.7615], ["O", 0.5141, 0.4738, 0.4091], ["O", 0.1217, 0.2818, 0.9925], ["O", 0.6505, 0.2154, 0.2068], ["O", 0.2658, 0.7512, 0.3303], ["O", 0.6485, 0.0983, 0.7498], ["O", 0.1945, 0.1648, 0.7684], ["Lu", 0.3722, 0.5717, 0.5028], ["O", 0.406, 0.0778, 0.6377], ["O", 0.966, 0.7893, 0.1], ["O", 0.6554, 0.4512, 0.2193], ["O", 0.4546, 0.162, 0.3464], ["O", 0.2226, 0.7363, 0.0809], ["Lu", 0.0676, 0.6484, 0.9729], ["Lu", 0.6942, 0.8274, 0.544], ["Lu", 0.4928, 0.3398, 0.2606], ["Lu", 0.4844, 0.052, 0.119], ["O", 0.0323, 0.7741, 0.3639], ["Hf", 0.1622, 0.8113, 0.4858], ["Lu", 0.5886, 0.5545, 0.0617], ["O", 0.1145, 0.2541, 0.2319], ["Hf", 0.5729, 0.1506, 0.6067], ["O", 0.2652, 0.4853, 0.3551], ["Hf", 0.9811, 0.114, 0.2254], ["O", 0.5723, 0.8514, 0.6992], ["Hf", 0.9553, 0.9347, 0.9905], ["O", 0.8589, 0.2409, 0.896], ["O", 0.0205, 0.4728, 0.5288], ["Lu", 0.637, 0.6142, 0.3254], ["O", 0.945, 0.4949, 0.0163], ["O", 0.8054, 0.9012, 0.868], ["O", 0.8506, 0.0201, 0.3359], ["O", 0.6933, 0.2407, 0.4838], ["O", 0.0499, 0.7117, 0.5949], ["O", 0.0676, 0.8307, 0.8715], ["Lu", 0.3927, 0.5215, 0.7889], ["O", 0.5893, 0.9334, 0.2448], ["O", 0.624, 0.1027, 0.9867], ["O", 0.2248, 0.2216, 0.4807], ["Lu", 0.9123, 0.7771, 0.7273], ["Lu", 0.9683, 0.0518, 0.4971], ["Hf", 0.0474, 0.2364, 0.8414], ["O", 0.5936, 0.9974, 0.5016], ["O", 0.8426, 0.023, 0.1051], ["O", 0.1828, 0.4864, 0.0889], ["O", 0.0787, 0.0124, 0.1066], ["Lu", 0.3423, 0.7704, 0.9327]]}, "run_times": ["r²SCAN and HSE06 on the channel's crystal in our DFT code (8 atoms): 8 s on 16 vCPUs (Intel Xeon).", "melt, quench and vibrations of the glass with PET-MAD, 6 runs (98 atoms): 1,496 to 2,487 s each on 4 vCPUs (AMD EPYC, Intel Xeon).", "r²SCAN relaxation of the glass in our DFT code, 6 runs (98 atoms): 164 to 827 s each on 16 vCPUs (AMD EPYC, Intel Xeon).", "levels of the glass in our DFT code, once with HSE06 and twice with dielectric-dependent PBE0, 6 runs (98 atoms): 479 to 1,295 s each on 16 vCPUs (AMD EPYC, Intel Xeon).", "melt and quench of the insulator on the channel with PET-MAD, 10 runs (270 atoms): 1,225 to 4,466 s each on 16 vCPUs (AMD EPYC, Intel Xeon).", "r²SCAN relaxation of the stack in our DFT code, 10 runs (366 atoms): 213 to 1,420 s each on 16 vCPUs (AMD EPYC, Intel Xeon)."]}